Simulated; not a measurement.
{"formula": "RbTi2Br9", "space_group": "P2/c", "property": "point defect", "of": {"defect": "Tb on Rb's site"}, "method": {"name": "r²SCAN+rVV10 supercell at one k-point, searched from several starting structures in PBEsol, corrected for its size, and set against HSE06's band edges, with the 4f electrons of Tb held in the core, as many as Tb³⁺ has", "program": "VASP 6.6.1, with our DFT code for the band edges and the permittivity, our DFT code for the search for higher spins, and pydefect 0.10.1 for the correction", "known_error": "This sort of defect wasn't checked systematically, but donors' levels deeper than 0.1 eV were 0.4 eV from measured ones on average, and anion vacancies' 0.6 eV; any level at which the 4f shell of Tb gains or loses an electron is missing, and so is any charge that needs one; formation energies were 0.5 eV off for Schottky and Frenkel pairs, nearly all in halides, and a like calculation of neutral oxygen vacancies was 0.8 eV off."}, "notes": ["Charges from +2 to 0 were calculated, in a supercell of 48 atoms whose images lie 11.6 Å apart. There, at one mean-value k-point, away from Γ, VASP relaxed eleven defect structures with PBEsol, and then, with r²SCAN+rVV10, the best at each charge that the defect held. A relaxation stops, often at its first step in the second functional, once it is predicted to gain under 4 meV more in the first or 8 meV in the second, and that gain is counted. One that runs out of steps may have up to 50 meV left. The size correction (after Kumagai and Oba) uses a static permittivity of 6.6 to 10.7 by axis.", "The remaining notes are on the crystal's structure and ground state.", "The gap of a halide in r²SCAN+rVV10 is typically 25 to 35% too narrow, by our tests."], "caution": "Some of these results are doubtful; see the notes after them.", "values": {"host_band_gap_eV": 2.69, "stable_charges": [2, 1, 0], "further_charges_may_be_stable": true, "transition_levels": [{"charges": "+2/+1", "above_valence_band_eV": null, "below_conduction_band_eV": null}, {"charges": "+1/0", "above_valence_band_eV": 1.77, "below_conduction_band_eV": 0.92}], "formation_energy_with_fermi_level_at_valence_band_top_eV": {"+2": null, "+1": -0.34, "0": 1.43}, "formation_energy_with_fermi_level_in_mid_gap_eV": 1.01, "growth_for_these_energies": {"chemical_potentials_from_elements_at_0_K_eV": {"Tb": -5.79, "Rb": -3.42}, "in_equilibrium_with": ["the phases into which the crystal would decompose, in its place", "solid Rb₂TiBr₆ (structure by analogy)", "solid TiBr₄ (structure by analogy)", "solid TbBr₃ (structure by analogy)", "solid TiBr₃ from the Materials Project"]}, "unpaired_electrons_outside_4f_shells": {"+2": 0, "+1": 1, "0": 2}}, "structure": {"cell": {"a": 9.571, "b": 6.518, "c": 12.564, "beta": 113.09}, "sites": [["Rb", "2e", 0, 0.0856, 0.25], ["Ti", "4g", 0.3233, 0.245, 0.6321], ["Br", "2f", 0.5, 0.4571, 0.25], ["Br", "4g", 0.1067, 0.3985, 0.6534], ["Br", "4g", 0.2036, 0.0782, 0.0553], ["Br", "4g", 0.2944, 0.4022, 0.4541], ["Br", "4g", 0.4112, 0.0904, 0.8443]], "relaxed_in": "r²SCAN+rVV10", "starting_structure": "a guess, made by putting other elements into another crystal's structure, and relaxing or resizing it with learned potentials"}, "ground_state": {"method": "r²SCAN+rVV10", "program": "our DFT code", "energy_above_hull_meV_per_atom": 5, "magnetic_order": "none"}, "notes_on_the_results": {"notes": ["Aligned by the mean electrostatic potential, HSE06's valence-band top lies 0.44 eV below r²SCAN+rVV10's, and its conduction-band bottom 0.43 eV above r²SCAN+rVV10's, whose gap is 1.82 eV with the supercell's settings. Unless it is said below, a deep level stays put while those edges move, so its depth changes by that edge's shift.", "At a charge of +2, it has 6 Br at 2.72 to 2.90 Å, where Rb had 12 Br at 3.62 to 3.85 Å (of which 7 Br are now 4.45 to 5.74 Å away), and lies 2.2 Å off the site, and one Br atom has moved 1.1 Å towards the defect's site. At a charge of +1, with one unpaired electron and 76% of the atoms' spin on one Ti, it has 6 Br at 2.78 to 2.95 Å, where Rb had 12 Br at 3.62 to 3.85 Å (of which 7 Br are now 4.58 to 5.86 Å away), and lies 2.3 Å off the site, and one Br atom has moved 1.2 Å towards the defect's site. At a charge of 0, with two unpaired electrons and 80% of the atoms' spin on two Ti, it has 6 Br at 2.74 to 2.89 Å, where Rb had 12 Br at 3.62 to 3.85 Å (of which 7 Br are now 4.57 to 5.85 Å away), and lies 2.3 Å off the site, and one Br atom has moved 1.3 Å towards the defect's site.", "By these energies the crystal can't form from Br₂ at 1000 K and 1 bar (−1.08 eV for Br), so, of the growths that its competing phases allow, the one that needs the least of that gas is taken, whether or not it is the best. These energies put the crystal 5 meV per atom above its competing phases of other formulas, which is within the functional's error, so it is taken as level with them, which narrows the chemical potentials' range or fixes them.", "Where a closed shell's last filled and first empty orbitals lay close in energy and were at least partly localised, our DFT code relaxed it in r²SCAN+rVV10 both without spin and as a triplet. For the charge of 0, where they lay 0.13 eV apart, the triplet was then relaxed in VASP too, and there it lies 0.47 eV lower than the closed shell, and so takes its place. No state with opposed spins and no net moment was sought.", "At a charge of +2 and 0 at least one starting structure didn't settle, or rearranged the whole cell, and is left out. The 4f electrons of Tb are held in the core, so any band edge, level or trapping that they would bring is left out. No run was made at a negative charge, since the search stops where PBEsol shows no level of the defect's own for more electrons, so such a state isn't ruled out.", "With the Fermi level near enough to the valence-band top its energy may be below zero, and if so it would form until it had pushed the Fermi level back.", "Each charge's spin was chosen at a k-point that splits degenerate levels, and in PBEsol unless another came close there or a triplet was run as above, so a higher one may be the true one. At a charge of +2, +1 and 0 it has moved so far that it is really an interstitial beside a vacancy. Only the nearest neighbours are listed, so longer bonds may be left out. HSE06 often makes so wide a gap too narrow, by a few tenths of an eV or, in the widest, by over 2 eV, so levels may lie further from one edge or both than is given, and one just inside the true gap may be missed. The edges' error also passes into the formation energies of charged states, and of those with a shallow or localised carrier.", "At one or more charges, the potentials at the distant atoms, on which the correction for the supercell's size is aligned, disagree among themselves. So that correction is unusually uncertain there, and the values that it's likeliest to spoil aren't given."]}, "run_times": {"this_property": ["Our DFT code, r²SCAN single point (24 atoms, 12 k-points): 10 s on 4 vCPUs (Intel Xeon).", "Our DFT code, r²SCAN single point (24 atoms, 60 k-points): 14 s on 16 vCPUs (Intel Xeon).", "Our DFT code, r²SCAN single point with band energies, 4 runs (24 atoms): from 10 s (45 k-points, bands at 4 k-points) to 16 s (12 k-points, bands at 55 k-points) on 16 vCPUs, summing to 54 s.", "Our DFT code, HSE06 single point with band energies (24 atoms, 12 k-points, bands at 3 k-points): 2.4 min on 32 vCPUs (Intel Xeon).", "Our DFT code, r²SCAN DFPT Γ-point phonons, permittivity and Born charges with their ground state (24 atoms, 24 k-points, further k-points of its own for the field's response): 94 s on 16 vCPUs (AMD EPYC).", "pydefect, finite-size charge corrections, 10 runs: 2 to 3 s each on 4 vCPUs, summing to 25 s.", "Our DFT code, r²SCAN+rVV10 relaxation of a supercell's atoms, to compare its spins, 2 runs (48 atoms, 1 k-point): 73 s (3 steps) and 5.7 min (spin-polarised, 4 steps) on 4 vCPUs (Intel Xeon).", "Its runs, timed or not, include those on the perfect crystal, and any on an element, but not those behind its hull of competing phases."]}}